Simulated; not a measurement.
{"series": "Scattering at Al3Hf(112), with one point defect in a cell", "what_changes": "the defect", "about": "These values are gathered from the members' own records, and the series may have further members that aren't given here. A pair of members is compared in the methods that have both. The methods disagree on it if two put it in opposite orders, each by more than any stated margin, and it's otherwise too close to tell if one is within that margin. Signs are counted likewise. A percentage is null where the mean size is within the margin. Agreement between methods doesn't show that they're right.", "quantities": [{"quantity": "drift_lost", "methods_and_checks": ["Plane-wave PAW DFT in the DFT code gave the probabilities with which the face reflects each Bloch state at the Fermi level of a half-infinite crystal into each other one. Boltzmann's equation then gave what that costs a current along the face, with the crystal's own band velocities and one mean free path for all states. Nothing is fitted. Structures were relaxed in r²SCAN (with rVV10 under a sheet), in cells about 1 nm wide, but for steps and ordered layers. A learned potential first relaxed any defects and roughness, and annealed or melted any cover that was laid at random, which may have ordered. All methods share those structures. Faces and their endings were chosen by their geometry, and not by their energies. drift_lost is 0 for a face that keeps every electron's velocity along it, and 1 for a diffuse one, and it passes 1 where electrons are turned back. One minus it is the specularity that gives a thick film the same resistivity under Fuchs' boundary condition on this crystal's own Fermi surface. That isn't the one that the free-electron formula would fit, nor the share that keeps its wavevector. The added resistivity times the thickness is for one such face on a film that is much thicker than the mean free path, and doesn't depend on that path. Both are means over the current's directions in the face, unless one is named. A point defect's cross-section is the rise in drift_lost over the flat bare face's, times the area for each defect. The atoms are frozen. Left out are roughness on scales beyond the cell, any conduction by surface states or by a covering layer itself, collisions while an electron lingers at the face, and a thin film's own quantised bands. This method missed its lab check. The main method differed from 14 measured rises in resistivity of thin single-crystal films, of 6 elemental metals, by a factor of 1.8 on average (all too low), with a guessed roughness or cover and the other face diffuse. In the one magnet it was over fourfold too low. It differed from 12 measured effects of covering or roughening a face by a factor of 2.0 on average, and on differences between one metal's covers did hardly better than predicting none. Nearly all of those measurements are from one laboratory. No compound has a firm check. Earlier calculations of scattering at faces missed too. For adsorbates in eight small cells, a cutoff of 570 eV, a thicker slab and a denser self-consistent mesh each moved drift_lost by at most 1.5%, four times the summed k-points by at most 3% (but one bare face's by 7%), and a deeper and finer relaxation by at most 6%. Cells 1.5 times as wide moved it by at most 3% for four rough faces and by +13% for an oxidised one, and raised four lone adsorbates' cross-sections by 0 to 23%. A smearing of 0.2 eV can itself change a face's reflections. Quantum wave packets, in tight-binding models fitted to DFT, were run on wide unrelaxed films 4 to 10 nm thick, with a lifetime of 15 fs. Their rise over the bulk's resistivity was the following multiple of this model's for the same finite film: 1.07 to 1.4 for rough Cu(111) and Cu(100), 1.4 to 1.6 for rough Rh(111), 1.6 to 2.4 for rough Mo(100), 0.8 to 0.9 for flat Cu(111), 1.2 to 1.3 for flat Rh(111), and 1.6 to 1.9 for flat Mo(100). On flat Cu(100) they gave a rise of 2 to 4%, where this model gives under 0.5%."], "members": [{"member": "flat and bare", "r²SCAN": 0.705, "PBEsol": 0.713, "LAK": 0.717, "PBEsol+SOC": 0.718}, {"member": "one adsorbed C in the cell", "note": "It has one in each 116 Å².", "r²SCAN": 0.896, "PBEsol": 0.905, "LAK": 0.899, "PBEsol+SOC": 0.909}, {"member": "one adsorbed Cl in the cell", "note": "It has one in each 116 Å².", "r²SCAN": 0.854, "PBEsol": 0.85, "LAK": 0.863, "PBEsol+SOC": 0.856}, {"member": "one adsorbed F in the cell", "note": "It has one in each 116 Å².", "r²SCAN": 0.853, "PBEsol": 0.851, "LAK": 0.864, "PBEsol+SOC": 0.858}, {"member": "one adsorbed H in the cell", "note": "It has one in each 116 Å².", "r²SCAN": 0.801, "PBEsol": 0.801, "LAK": 0.814, "PBEsol+SOC": 0.811}, {"member": "one adsorbed N in the cell", "note": "It has one in each 116 Å².", "r²SCAN": 0.9, "PBEsol": 0.895, "LAK": 0.907, "PBEsol+SOC": 0.9}, {"member": "one adsorbed O in the cell", "note": "It has one in each 116 Å².", "r²SCAN": 0.806, "PBEsol": 0.809, "LAK": 0.81, "PBEsol+SOC": 0.82}], "agreement": {"margin": 0.02, "all methods": {"on_each_member's_sign": {"agree": 7, "disagree": 0}, "on_each_pair's_order": {"agree": 18, "disagree": 0, "too_close_to_tell": 3}}, "PBEsol against r²SCAN": {"on_each_member's_sign": {"agree": 7, "disagree": 0}, "on_each_pair's_order": {"agree": 18, "disagree": 0, "too_close_to_tell": 3}, "mean_difference": 0.00129, "mean_absolute_difference_as_percent_of_the_mean_size": 0.5, "mean_absolute_difference_in_changes_between_members_as_percent_of_their_mean_size": 8.6}, "LAK against r²SCAN": {"on_each_member's_sign": {"agree": 7, "disagree": 0}, "on_each_pair's_order": {"agree": 18, "disagree": 0, "too_close_to_tell": 3}, "mean_difference": 0.00843, "mean_absolute_difference_as_percent_of_the_mean_size": 1.0, "mean_absolute_difference_in_changes_between_members_as_percent_of_their_mean_size": 6.1}, "PBEsol+SOC against r²SCAN": {"on_each_member's_sign": {"agree": 7, "disagree": 0}, "on_each_pair's_order": {"agree": 18, "disagree": 0, "too_close_to_tell": 3}, "mean_difference": 0.00814, "mean_absolute_difference_as_percent_of_the_mean_size": 1.0, "mean_absolute_difference_in_changes_between_members_as_percent_of_their_mean_size": 8.7}}}]}